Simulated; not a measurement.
{"formula": "Ba4Sr4Cu7CoO24", "space_group": "Cm", "property": "Bader charges", "method": {"name": "r²SCAN, with Bader's analysis of the density", "program": "our DFT code", "known_error": "In our tests on over 100 crystals, our DFT code's and VASP's mean charges of an element differed by 0.01 e in the median, and by about 0.3 e at most, in perchlorates, where our DFT code's match a calculation with all the electrons."}, "notes": ["Sites are numbered by element in the order of the structure's list, and are given only where an element's atoms differ by 0.05 e or more.", "A Bader charge is not an oxidation state: in a salt it's usually smaller, and in an alloy it also counts how the atoms share the space.", "Our own script averages the atoms' charges, and gives any maximum of the density on a bond between two like atoms of a non-metal or metalloid to those atoms.", "Electrons between the atoms, as in an electride, count as an atom's unless the density has a maximum there.", "The remaining notes are on the crystal's structure and ground state.", "Without a U, r²SCAN can turn an insulating oxide or halide with moments into a metal.", "r²SCAN can give a metal moments that are too large, or that the real one lacks, and can choose the wrong order."], "caution": "The crystal's structure or ground state is in some doubt; see the notes after the results.", "structure": {"cell": {"a": 19.106, "b": 10.988, "c": 10.998, "beta": 125.11}, "sites": [["Ba", "2a", 0, 0, 0], ["Ba", "2a", 0.2503, 0, 0.7468], ["Ba", "2a", 0.5032, 0, 0.5003], ["Ba", "2a", 0.751, 0, 0.2459], ["Ba", "4b", 0.0035, 0.2508, 0.2511], ["Ba", "4b", 0.4998, 0.2489, 0.749], ["Sr", "2a", 0.0019, 0, 0.4959], ["Sr", "2a", 0.2499, 0, 0.2498], ["Sr", "2a", 0.5032, 0, 0.001], ["Sr", "2a", 0.7515, 0, 0.7535], ["Sr", "4b", 0.2497, 0.2536, 0.9972], ["Sr", "4b", 0.2509, 0.2462, 0.5008], ["Cu", "2a", 0.1267, 0, 0.3745], ["Cu", "2a", 0.1284, 0, 0.8763], ["Cu", "2a", 0.3761, 0, 0.6239], ["Cu", "2a", 0.6263, 0, 0.8743], ["Cu", "2a", 0.6293, 0, 0.3774], ["Cu", "2a", 0.8762, 0, 0.1248], ["Cu", "4b", 0.127, 0.2496, 0.6258], ["Cu", "4b", 0.1275, 0.2497, 0.1253], ["Cu", "4b", 0.3757, 0.2498, 0.8743], ["Cu", "4b", 0.3757, 0.2508, 0.3744], ["Co", "2a", 0.3681, 0, 0.1157], ["Co", "2a", 0.8721, 0, 0.6159], ["O", "2a", 0.0016, 0, 0.255], ["O", "2a", 0.2515, 0, 0.4949], ["O", "2a", 0.2529, 0, 0.0001], ["O", "2a", 0.5006, 0, 0.7532], ["O", "2a", 0.5124, 0, 0.2531], ["O", "2a", 0.7514, 0, 0.9958], ["O", "2a", 0.7565, 0, 0.5103], ["O", "2a", 0.9842, 0, 0.7331], ["O", "4b", 0.0026, 0.256, 0.0013], ["O", "4b", 0.122, 0.1214, 0.7468], ["O", "4b", 0.1277, 0.1252, 0.5008], ["O", "4b", 0.1275, 0.3742, 0.9998], ["O", "4b", 0.1292, 0.1227, 0.9992], ["O", "4b", 0.1308, 0.3741, 0.7549], ["O", "4b", 0.1326, 0.1241, 0.2541], ["O", "4b", 0.133, 0.3718, 0.2564], ["O", "4b", 0.134, 0.3737, 0.5096], ["O", "4b", 0.2506, 0.2503, 0.7559], ["O", "4b", 0.2532, 0.2418, 0.2436], ["O", "4b", 0.3691, 0.3739, 0.7466], ["O", "4b", 0.3701, 0.1251, 0.4897], ["O", "4b", 0.3712, 0.3732, 0.997], ["O", "4b", 0.3709, 0.3767, 0.5002], ["O", "4b", 0.3742, 0.1252, 0.7465], ["O", "4b", 0.3759, 0.1169, 0.2365], ["O", "4b", 0.3758, 0.3737, 0.2502], ["O", "4b", 0.3786, 0.1172, 0.0041], ["O", "4b", 0.4991, 0.2553, 0.4973]], "relaxed_in": "r²SCAN", "starting_structure": "a calculated one from the Materials Project"}, "values": {"mean_charges_e": {"Ba": 1.59, "Sr": 1.64, "Cu": 1.41, "Co": 1.75, "O": -1.02}, "charges_of_unlike_sites_e": {"O1": -1.05, "O2": -1.0, "O3": -0.99, "O4": -1.05, "O5": -1.02, "O6": -1.01, "O7": -0.98, "O8": -0.96, "O9": -1.05, "O10": -1.03, "O11": -1.03, "O12": -1.03, "O13": -1.03, "O14": -1.03, "O15": -1.02, "O16": -1.02, "O17": -1.02, "O18": -1.01, "O19": -1.01, "O20": -1.03, "O21": -1.03, "O22": -1.03, "O23": -1.0, "O24": -1.03, "O25": -0.98, "O26": -1.03, "O27": -1.01, "O28": -1.06}, "mean_basin_volumes_Å3": {"Ba": 19.6, "Sr": 15.2, "Cu": 7.3, "Co": 6.6, "O": 11.5}}, "ground_state": {"method": "r²SCAN", "program": "our DFT code", "energy_above_hull_meV_per_atom": 162, "magnetic_order": "ferrimagnetic"}, "notes_on_the_results": {"notes": ["The remaining notes are on the crystal's structure and ground state.", "The crystal's relaxation began in space group Cm with 40 atoms in the primitive cell, and didn't keep that symmetry.", "Against the structure on which the magnetic orders were first compared, the lowest one's relaxation shifts atoms by up to 0.25 Å."]}, "run_times": {"this_property": ["Our DFT code, r²SCAN single point with Bader charges (80 atoms, 5×5×5 k-mesh, spin-polarised): 57 min on 16 vCPUs (AMD EPYC)."]}}